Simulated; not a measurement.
{"formula": "Sr2AgAu3Sn4", "space_group": "P-4m2", "property": "orbital make-up of the electronic states", "method": {"name": "r²SCAN, with Löwdin's projections of the states", "program": "our DFT code", "known_error": "In our tests on 61 crystals, our DFT code and VASP agreed within 0.05 eV on a centre and 1 point on a share nine times in ten, but another choice of orbitals often changes a share by 10 to 60% of itself, and typically moves a centre by 0.1 eV, or by 0.3 for an early metal's d and 0.7 for a metal's p."}, "notes": ["Our DFT code projects the states on free atoms' orbitals, made orthogonal by Löwdin's method, and our own script averages over energy, so counts and shares are approximate.", "A shell's centre is the mean energy of the middle 80% of its filled states, over all its element's atoms, and its marks are the means around their 10% and 90% points. Its count includes its share of the bonds, so a formally empty shell has one too.", "Energies are from the Fermi level, and states are counted down to −12 eV, or −17 for Sn 5s and Sn 5p. A shell may have gaps between its marks, so its centre is a mean and needn't be a level. Weight in a distant band can pull a mark far out, and the centre too.", "Densities of states are of both spins, and are converged to about 5%, except beside narrow peaks and in dips. Those at the Fermi level are averaged over about 0.1 eV, so beside a steep edge they take in its tail.", "The rest of the states lies in shells that aren't named, such as most elements' outer s, or in no orbital, as between the atoms. Most metals' empty p shells aren't projected on, so their neighbours' counts and shares take in part of that weight.", "The empty d shell of Sr is projected on for the shares, and not for the counts.", "The d shell of Sr is wide enough to take in part of the neighbours' states, so its weight at the Fermi level can be too high.", "These states are calculated without spin–orbit coupling, which would split Au 5d and Sn 5p."], "values": {"filled_shells": {"Ag 4d": {"electrons_per_atom": 9.8, "centre_eV": -5.1, "lower_mark_eV": -5.8, "upper_mark_eV": -4.2}, "Au 5d": {"electrons_per_atom": 9.7, "centre_eV": -4.99, "lower_mark_eV": -5.9, "upper_mark_eV": -3.7}, "Sn 5s": {"electrons_per_atom": 1.6, "centre_eV": -7.36, "lower_mark_eV": -9.7, "upper_mark_eV": -2.1}, "Sn 5p": {"electrons_per_atom": 3.2, "centre_eV": -2.86, "lower_mark_eV": -6.3, "upper_mark_eV": -0.5}}, "states_at_the_fermi_level_per_eV_per_atom": 0.35, "mean_states_per_eV_per_atom_in_ranges_from_the_fermi_level": {"−1.5 to 0 eV": 0.46, "−0.3 to 0 eV": 0.41, "0 to 0.3 eV": 0.34, "0 to 1.5 eV": 0.29}, "shares_at_the_fermi_level_percent": {"Sn 5p": 54, "Sr 4d": 18, "Au 5d": 8, "Sn 5s": 7, "Ag 4d": 2, "the rest": 10}, "states_at_the_fermi_level_per_eV_per_atom_of_its_element": {"Sr 4d": 0.31, "Ag 4d": 0.073, "Au 5d": 0.095, "Sn 5s": 0.065, "Sn 5p": 0.48}}, "structure": {"cell": {"a": 4.687, "c": 11.454}, "sites": [["Sr", "2g", 0, 0.5, 0.2413], ["Ag", "1a", 0, 0, 0], ["Au", "1b", 0.5, 0.5, 0], ["Au", "2g", 0, 0.5, 0.6361], ["Sn", "1c", 0.5, 0.5, 0.5], ["Sn", "1d", 0, 0, 0.5], ["Sn", "2g", 0, 0.5, 0.8705]], "relaxed_in": "r²SCAN", "starting_structure": "a calculated one from the Alexandria database"}, "ground_state": {"method": "r²SCAN", "program": "our DFT code", "energy_above_hull_meV_per_atom": 0, "magnetic_order": "none"}, "notes_on_the_results": {"notes": ["Within 1.5 eV of the Fermi level the density of states, per eV and atom and averaged over about 0.1 eV, is highest (0.56) at −1.05 eV. It stays above half of that from −2.73 to +0.93 eV, which reaches beyond those 1.5 eV. Within 1.5 eV of the Fermi level it is lowest (0.17) at +1.10 eV."]}, "run_times": {"this_property": ["Our DFT code, r²SCAN single point with density of states, 2 runs (10 atoms, 192 k-points, 1,176-point k-mesh for the density of states): 34 to 49 s each on 16 vCPUs (AMD EPYC).", "Of these, the runs added for the analysis of the shells (methods run: r²SCAN) used 13 vCPU-minutes.", "Of these, the runs added for the analysis of the Fermi level (methods run: r²SCAN) used 9.1 vCPU-minutes.", "A calculation may also rest on runs that weren't added for it."]}}